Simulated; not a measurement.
{"formula": "Rb3Ce(AsO4)2", "space_group": "P-3m1", "property": "relaxed structure and formation energy", "method": {"name": "r²SCAN+U (U = 1 eV on Ce)", "program": "dft", "known_error": "On oxides and halides of Ce and uranium in our tests, it missed measured formation enthalpies by 0.04 eV per atom on average."}, "notes": ["A learned potential took the relaxation's first steps, and DFT finished it. No distortion of lower symmetry was looked for, except any that an order of spins or orbitals brings, so the crystal may be unstable against one.", "The hull is built from a list of measured and predicted phases of these elements, in the same method. Most of those were relaxed by a learned potential and then loosely by DFT, which in a few left the potential's cell as it was.", "The energies of the metals with a U, and of O₂, F₂ and Cl₂, each have a shift that is fitted to measured formation enthalpies.", "A label such as Rb1 counts that element's sites, in the structure's order.", "The formation energy is relative to bcc Rb, Ce's fitted energy, black As (not its usual form) and O₂'s fitted energy.", "Our list of phases has no other structure of this formula, so none was compared.", "The electrons with a U may settle in several states, and this is the lowest that a search found in this cell. The moment on Ce is the spin alone, without the orbital moment, which opposes the spin and is usually larger.", "In our tests on UO₂, CeO₂ and CeF₃, the gap in r²SCAN+U was about 1 to 3 eV too narrow (against the measured gaps in Chen and Kaltsoyannis, J. Phys. Chem. C 126, 11426, 2022; Lukens et al., Chemical Science, 2023; and Itoh et al., Journal of Luminescence, 2009).", "r²SCAN+U can choose the wrong magnetic order, or give one to a crystal that really has none."], "caution": "Some of these results are doubtful; see the notes after them.", "structure": {"cell": {"a": 6.063, "c": 7.963}, "sites": [["Rb", "1a", 0, 0, 0], ["Rb", "2d", "1/3", "2/3", 0.2959], ["Ce", "1b", 0, 0, 0.5], ["As", "2d", "1/3", "2/3", 0.7541], ["O", "2d", "1/3", "2/3", 0.9611], ["O", "6i", 0.1825, 0.8175, 0.6735]], "relaxed_in": "r²SCAN+U (U = 1 eV on Ce)", "before_relaxation": {"source": "a calculated one from the Alexandria database", "space_group": "P-3m1", "cell": {"a": 6.133, "c": 8.162}, "sites": [["Rb", "1a", 0, 0, 0], ["Rb", "2d", "1/3", "2/3", 0.2852], ["Ce", "1b", 0, 0, 0.5], ["As", "2d", "1/3", "2/3", 0.748], ["O", "2d", "1/3", "2/3", 0.954], ["O", "6i", 0.1807, 0.8193, 0.6695]]}}, "values": {"formation_energy_eV_per_atom": -2.275, "energy_above_hull_meV_per_atom": 0, "band_gap_eV": 2.12, "gap_is_direct": true, "least_direct_gap_eV": 2.12, "density_g_per_cm3": 4.42, "volume_Å3_per_atom": 18.11, "magnetic_order": "ferromagnetic", "kind_of_order_is_decided_in_this_method": false, "net_moment_μB_per_formula_unit": 1.0, "dimensions_of_bonding": 3, "is_polar": false, "nearest_neighbours_Å": {"As–O": 1.65, "Ce–O": 2.36, "Rb–O": 2.67}, "neighbours": {"Rb1": "12 O (6 at 3.23 and 6 at 3.51 Å)", "Rb2": "10 O (1 at 2.67, 6 at 3.05 and 3 at 3.40 Å) [3 more O at 4.05 Å]", "Ce": "6 O at 2.36 Å [CeO₆ octahedron]", "As": "4 O (1 at 1.65 and 3 at 1.71 Å) [AsO₄ tetrahedron]", "O1": "1 As at 1.65 Å and 4 Rb (1 at 2.67 and 3 at 3.51 Å)", "O2": "1 As at 1.71 Å, 1 Ce at 2.36 Å and 4 Rb (2 at 3.05, 1 at 3.23 and 1 at 3.40 Å)"}, "shortest_distances_of_other_pairs_Å": {"Rb–As": 3.52, "Rb–Ce": 3.86}, "lowest_mixture_of_other_formulas": [{"formula": "Rb4As2O7", "space_group": "P1", "share_of_atoms": 0.619, "formation_energy_eV_per_atom": -1.889, "structure_is_by_analogy": true}, {"formula": "CeO2", "space_group": "Fm-3m", "share_of_atoms": 0.143, "formation_energy_eV_per_atom": -3.768, "structure_is_from": "the Materials Project"}, {"formula": "CeAsO4", "space_group": "P2_1/c", "share_of_atoms": 0.143, "formation_energy_eV_per_atom": -2.683, "structure_is_from": "the Materials Project"}, {"formula": "RbAsO2", "space_group": "Pbcm", "share_of_atoms": 0.095, "formation_energy_eV_per_atom": -1.716, "structure_is_from": "the Materials Project"}], "energy_above_that_mixture_meV_per_atom": -20}, "notes_on_the_results": {"notes": ["The lowest orders that were compared lie within 1 meV per magnetic atom of each other, so in this method the crystal would order only below about 10 K, if at all, unless other pairs of spins couple more strongly.", "Through its 6 O, Ce shares corners with 6 As. Through its 4 O, As shares corners with 3 Ce. That count leaves out Rb.", "The magnetic order is undecided, since the lowest states are too close to rank with confidence.", "Occupations of the f shells' natural orbitals, out of 1 for each spin, with U = 1 eV on Ce: Ce, majority 1.00, 0.03 × 3, 0.01 × 3 and minority 0.03, 0.02 × 2, 0.01 × 3, 0.00.", "The band gap is direct, at M. Both edges of the gap belong to the majority spin. The valence bands are as high at K, to within 0.01 eV. The conduction bands are as low at L, to within 0.01 eV."]}, "run_times": {"relaxation_and_ground_state": ["The learned potential PET-MAD, first guess at the structure, which DFT may not use (14 atoms): 15 s on 4 vCPUs (AMD EPYC).", "r²SCAN+U single point, 9 runs: from 7 s (14 atoms, 36 k-points, light settings) to 81 s (14 atoms, 144 k-points, spin-polarised) on 4 vCPUs (Intel Xeon), summing to 4.7 min.", "r²SCAN+U single point, 3 runs (28 atoms, spin-polarised): from 18 s (18 k-points, light settings) to 44 s (72 k-points) on 16 vCPUs (Intel Xeon), summing to 91 s.", "r²SCAN+U search for the lowest filling of the orbitals, 2 runs (14 atoms, 18 k-points, spin-polarised, light settings): 16 s to 2.4 min each on 4 vCPUs (Intel Xeon).", "r²SCAN+U relaxation (14 atoms, 36 k-points, spin-polarised, 6 steps): 49 s on 16 vCPUs (Intel Xeon).", "r²SCAN+U single point with band energies, 2 runs (14 atoms, 144 k-points, spin-polarised): 18 s (bands at 39 k-points) and 24 s (bands at 18 k-points) on 16 vCPUs (Intel Xeon).", "Together these used 79 vCPU-minutes."]}}